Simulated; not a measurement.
{"formula": "CaY2Zn3", "space_group": "P4/mmm", "property": "orbital make-up of the electronic states", "method": {"name": "r²SCAN, with Löwdin's projections of the states", "program": "our DFT code", "known_error": "In our tests on 61 crystals, our DFT code and VASP agreed within 0.05 eV on a centre and 1 point on a share nine times in ten, but another choice of orbitals often changes a share by 10 to 60% of itself, and typically moves a centre by 0.1 eV, or by 0.3 for an early metal's d and 0.7 for a metal's p."}, "notes": ["Our DFT code projects the states on free atoms' orbitals, made orthogonal by Löwdin's method, and our own script averages over energy, so counts and shares are approximate.", "A shell's centre is the mean energy of the middle 80% of its filled states, over all its element's atoms, and its marks are the means around their 10% and 90% points. Its count includes its share of the bonds, so a formally empty shell has one too.", "In our tests against measurement (in arXiv:1505.05245 and arXiv:2007.11150), r²SCAN put the d states of Zn and Cd 1.6 to 3.2 eV too high.", "Energies are from the Fermi level, and states are counted down to −17 eV. A shell may have gaps between its marks, so its centre is a mean and needn't be a level. Weight in a distant band can pull a mark far out, and the centre too.", "Densities of states are of both spins, and are converged to about 5%, except beside narrow peaks and in dips. Those at the Fermi level are averaged over about 0.1 eV, so beside a steep edge they take in its tail.", "The rest of the states lies in shells that aren't named, such as most elements' outer s, or in no orbital, as between the atoms. Most metals' empty p shells aren't projected on, so their neighbours' counts and shares take in part of that weight.", "The empty d shell of Ca is projected on for the shares, and not for the counts.", "The d shells of Ca and Y are wide enough to take in part of the neighbours' states, so their weight in the filled states and at the Fermi level can be too high."], "values": {"filled_shells": {"Y 4d": {"electrons_per_atom": 2.6, "centre_eV": -1.71, "lower_mark_eV": -4.6, "upper_mark_eV": -0.3}, "Zn 3d": {"electrons_per_atom": 10.0, "centre_eV": -7.19, "lower_mark_eV": -7.3, "upper_mark_eV": -7.1}}, "states_at_the_fermi_level_per_eV_per_atom": 0.7, "mean_states_per_eV_per_atom_in_ranges_from_the_fermi_level": {"−1.5 to 0 eV": 0.67, "−0.3 to 0 eV": 0.69, "0 to 0.3 eV": 0.67, "0 to 1.5 eV": 0.56}, "shares_at_the_fermi_level_percent": {"Y 4d": 55, "Ca 3d": 13, "Zn 3d": 1, "the rest": 31}, "states_at_the_fermi_level_per_eV_per_atom_of_its_element": {"Ca 3d": 0.55, "Y 4d": 1.15, "Zn 3d": 0.013}}, "structure": {"cell": {"a": 3.591, "c": 10.79}, "sites": [["Ca", "1a", 0, 0, 0], ["Y", "2g", 0, 0, 0.3365], ["Zn", "1d", 0.5, 0.5, 0.5], ["Zn", "2h", 0.5, 0.5, 0.1805]], "relaxed_in": "r²SCAN", "starting_structure": "a calculated one from the Alexandria database"}, "ground_state": {"method": "r²SCAN", "program": "our DFT code", "energy_above_hull_meV_per_atom": 12, "magnetic_order": "none"}, "notes_on_the_results": {"notes": ["Within 1.5 eV of the Fermi level the density of states, per eV and atom and averaged over about 0.1 eV, is highest (0.93) at −1.00 eV. It stays above half of that from −1.68 to +1.03 eV, which reaches beyond those 1.5 eV. Within 1.5 eV of the Fermi level it is lowest (0.30) at +1.15 eV."]}, "run_times": {"this_property": ["Our DFT code, r²SCAN single point with density of states, 2 runs (6 atoms, 400 k-points, 1,944-point k-mesh for the density of states): 30 to 31 s each on 4 vCPUs (AMD EPYC).", "Of these, the runs added for the analysis of the shells (methods run: r²SCAN) used 2.0 vCPU-minutes.", "Of these, the runs added for the analysis of the Fermi level (methods run: r²SCAN) used 2.1 vCPU-minutes.", "A calculation may also rest on runs that weren't added for it."]}}